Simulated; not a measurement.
{"formula": "ScAg8Zn4", "space_group": "I4/mmm", "property": "optical response and colour of a metal", "method": {"name": "r²SCAN", "program": "dft", "known_error": "In our tests on 21 metals, its reflectance near 633 nm missed the measured one by 4 percentage points in the median, but by 19 to 28 in copper, TiN and AuAl₂, and in an earlier test by 38 in VN."}, "notes": ["The spectrum is that of independent particles, without local fields or spin–orbit coupling. The free electrons' damping isn't calculated, but taken as 0.1 eV. The transitions between bands are smeared by 0.1 eV, and their lifetimes, which would smooth peaks and dips, are left out.", "A reflectance is a flat surface's at normal incidence, and the colour is that of its mirror reflection in daylight. They and ε are means over polarisations. The film is free-standing and has that mean ε, and the sunlight is AM1.5G. The sphere is far smaller than the wavelength, and a value for a range is a mean over photon energy.", "r²SCAN puts the filled d bands of Ag too high, so any transitions from them begin too low, in a true metal by some tenths of an eV.", "The lowest plasmon is taken as the first energy at which ε₁ rises through zero with an ε₂ under 2, or under 5 if that zero is sharp. The strongest peak of energy loss can lie far higher."], "values": {"unscreened_plasma_energy_of_free_electrons_eV": 5.72, "polarisation_of_plasmon_and_onset": "none, as they are those of the mean ε", "lowest_plasmon_eV": 7.39, "interband_onset_eV": null, "reflectance_percent": {"450 nm": 63, "550 nm": 72, "633 nm": 72, "650 nm": 74}, "permittivity_at_633_nm": {"ε1": -15, "ε2": 14}, "interband_ε2": {"0.5 eV": 96, "0.75 eV": 73, "1 eV": 45, "1.25 eV": 27, "1.5 eV": 21, "2 eV": 14, "3 eV": 8.0, "5 eV": 4.4}, "plasmonic_quality_−ε1/ε2_at_633_nm": 1.0, "colour_CIELAB": {"L*": 88, "a*": -2, "b*": 7, "C*": 7}, "sunlight_absorbed_by_an_opaque_piece_percent": 25, "daylight_through_a_10_nm_film_percent": 29, "width_of_hyperbolic_range_eV": 0.0, "absorption_of_a_small_sphere_in_water_um2_per_um3": {"400 to 700 nm": 21, "700 to 1350 nm": 3.0}, "mean_interband_ε2_from_800_to_2500_nm": 49}, "structure": {"cell": {"a": 9.241, "c": 5.129}, "sites": [["Sc", "2a", 0, 0, 0], ["Ag", "8i", 0.3464, 0, 0], ["Ag", "8j", 0.2874, 0.5, 0], ["Zn", "8f", 0.25, 0.25, 0.25]], "relaxed_in": "r²SCAN", "starting_structure": "a calculated one from the Alexandria database"}, "ground_state": {"method": "r²SCAN", "program": "dft", "energy_above_hull_meV_per_atom": 34, "magnetic_order": "none"}, "notes_on_the_results": {"notes": ["The free electrons' plasma energy is 5.72 eV (5.7 across c and 5.8 along c). With the transitions between bands, the lowest plasmon lies at 7.39 eV, where the mean ε₁ rises through zero and ε₂, with the free electrons' part, is 1.9. By axis, the lowest plasmons are: 7.41 eV across c and 7.36 eV along c.", "The mean ε₂ of the transitions between bands is already over 1 at 0.3 eV, the lowest energy that is looked at, so no onset is given. A clear window, in which it stays under 1 just above the plasmon, is looked for only where the plasmon lies under 5 eV.", "The absorption of a small sphere of it in water has no strong, clear peak between 0.5 and 5 eV, but rises to 119 μm² per μm³ by 5 eV. The sphere's plasmon needs ε₁ near −3.5 and a small ε₂.", "From 7.55 eV to 7.61 eV, ε₁ is negative for one polarisation and positive for another, and that is the widest of several such stretches. But to count as hyperbolic it has to be larger in size than ε₂ in both, and no such range is 0.05 eV wide. Within that stretch it comes nearest at 7.60 eV, where ε is 0.09 + 2.0i across c and −0.01 + 1.8i along c."]}, "run_times": {"this_property": ["r²SCAN single point with independent-particle optics (13 atoms, 320 k-points, 80-point k-mesh for the optics, 179 bands, k·p interpolation between the k-points): 81 s on 4 vCPUs (Intel Xeon)."]}}